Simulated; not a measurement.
{"formula": "Re2O5(SO4)2", "space_group": "Pba2", "property": "piezoelectric response", "method": {"name": "r²SCAN+rVV10, from the Berry phases and stresses of strained cells, the Born charges and the vibrations at Γ, at 0 K, with the response to a field in r²SCAN", "program": "dft", "known_error": "In our tests of r²SCAN on three crystals like wurtzite, d₃₃ was 2 to 20% from the measured one, and a soft crystal's coefficients, or those whose electrons' and atoms' parts largely cancel, can be much further off."}, "notes": ["The coefficients are the independent ones of one domain, in Voigt's notation, with x along a and y in the plane of a and b. e is for a held strain, and d for a free crystal. Both change sign in the inverted crystal.", "The values leave out spin–orbit coupling.", "The remaining notes are on the crystal's structure and ground state.", "The gap in r²SCAN+rVV10 is typically 20 to 30% too narrow, by our tests.", "With spin–orbit coupling a gap in r²SCAN+rVV10 is usually too narrow, so it needn't be nearer the real one than the gap without."], "values": {"largest_longitudinal_e_C_per_m2": 0.22, "largest_longitudinal_d_pC_per_N": 10.6, "largest_shear_d_pC_per_N": 9.9, "size_of_hydrostatic_d_pC_per_N": 6.9, "largest_longitudinal_g_mV_m_per_N": 303, "largest_thickness_coupling_k2_percent": 5.6, "largest_shear_thickness_coupling_k2_percent": 2.9, "largest_clamped_film_e31f_C_per_m2": 0.14, "largest_harvesting_figure_GPa": 0.33, "e_C_per_m2": {"e15": 0.12, "e24": -0.01, "e31": 0.0, "e32": 0.06, "e33": 0.22}, "d_pC_per_N": {"d15": 7.3, "d24": -0.6, "d31": -3.3, "d32": -0.5, "d33": 10.6}, "elastic_constants_GPa": {"C11": 36.7, "C12": 16.4, "C13": 12.0, "C22": 74.2, "C23": 14.2, "C33": 25.2, "C44": 21.1, "C55": 15.8, "C66": 40.0}}, "structure": {"cell": {"a": 8.336, "b": 9.63, "c": 5.871}, "sites": [["Re", "4c", 0.1794, 0.1073, 0], ["S", "4c", 0.1358, 0.8244, 0.3337], ["O", "2a", 0, 0, 0.9217], ["O", "4c", 0.0375, 0.1463, 0.3068], ["O", "4c", 0.1101, 0.258, 0.8959], ["O", "4c", 0.159, 0.6868, 0.1973], ["O", "4c", 0.1808, 0.8062, 0.5639], ["O", "4c", 0.1929, 0.5506, 0.7995], ["O", "4c", 0.2328, 0.9294, 0.2096]], "relaxed_in": "r²SCAN+rVV10", "starting_structure": "a measured one from the Crystallography Open Database"}, "ground_state": {"method": "r²SCAN+rVV10", "program": "dft", "energy_above_hull_meV_per_atom": 0, "magnetic_order": "none"}, "notes_on_the_results": {"notes": ["The longitudinal e is largest in size along c, at +0.22 C/m². Of that, −0.16 comes from the electrons with the atoms held, and +0.38 from the atoms' shifts, to which the vibration at 1365 cm⁻¹ (59% O and 41% S, by kinetic energy) gives +0.41.", "A plate's most nearly longitudinal thickness vibration has a coupling k² of up to 5.6%, with the plate's normal along c. Along it, the static permittivity with the cell held is 3.7, and the stiffness against stretching is 25 GPa. A shear thickness vibration's k² is up to 2.9%, with the normal along (x, y, z) = (0.00, 0.31, 0.95). Its motion is along (x, y, z) = (0.00, −0.70, 0.71), with an e of 0.13 C/m² in size and a stiffness at zero field of 15.1 GPa. The static permittivity along that normal is 4.4.", "In a film that its substrate holds in the plane, the transverse coefficient e₃₁,f, which is the charge on its faces for a stretch in the plane, is up to 0.14 C/m² in size, with the film's normal along (x, y, z) = (0.00, 0.72, 0.70). With that normal, e₃₁,f is +0.14 C/m² for a stretch along (x, y, z) = (0.00, −0.70, 0.72), against −0.03 for one across that. Of the +0.14, −0.14 comes from the electrons with the atoms held, and +0.28 from the atoms' shifts, to which the vibration at 756 cm⁻¹ (88% O and 11% S, by kinetic energy) gives +0.34. The harvesting figure e₃₁,f²/ε is up to 0.33 GPa, with the normal along c, where e₃₁,f is 0.11 C/m² in size and the film's relative permittivity is 3.9.", "In size, the largest longitudinal d is 10.6 pC/N, along c. The largest voltage coefficient g of a plate with electrodes on its faces, which is d over the free crystal's permittivity, both along its normal, is 303 mV m/N, along c. The largest shear coefficient of any cut is 9.9 pC/N in size, with the field along (x, y, z) = (0.72, 0.00, 0.69), and the shear in a plane that contains the field. The hydrostatic coefficient, which is the polarisation that an equal pressure on all sides gives, is 6.9 pC/N in size. For a field along the polar axis, in whichever sense gives the larger result, the least of the three principal strain coefficients is −3.3 pC/N."]}, "run_times": {"this_property": ["r²SCAN+rVV10 finite-difference Γ-point phonons with their ground state (34 atoms, 36 k-points): 3.6 min on 16 vCPUs (AMD EPYC).", "r²SCAN DFPT permittivity and Born charges with their ground state (34 atoms, 36 k-points, further k-points of its own for the field's response): 39 s on 16 vCPUs (Intel Xeon).", "r²SCAN+rVV10 single point with Berry-phase polarisation, 7 runs (34 atoms, 45 k-points): 7 to 27 s each on 16 vCPUs, summing to 2.0 min.", "Together these used 1.7 vCPU-hours."]}}